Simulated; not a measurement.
{"formula": "CaPb2As2O6", "space_group": "C2/m", "property": "Bader charges", "method": {"name": "r²SCAN, with Bader's analysis of the density", "program": "our DFT code", "known_error": "In our tests on over 100 crystals, our DFT code's and VASP's mean charges of an element differed by 0.01 e in the median, and by about 0.3 e at most, in perchlorates, where our DFT code's match a calculation with all the electrons."}, "notes": ["A Bader charge is not an oxidation state: in a salt it's usually smaller, and in an alloy it also counts how the atoms share the space.", "Our own script averages the atoms' charges, and gives any maximum of the density on a bond between two like atoms of a non-metal or metalloid to those atoms.", "The values leave out spin–orbit coupling.", "The remaining notes are on the crystal's structure and ground state.", "The gap in r²SCAN is typically 20 to 30% too narrow, by our tests.", "With spin–orbit coupling a gap in r²SCAN is usually too narrow, so it needn't be nearer the real one than the gap without."], "values": {"mean_charges_e": {"Ca": 1.62, "Pb": 1.35, "As": 1.67, "O": -1.28}, "mean_basin_volumes_Å3": {"Ca": 11.9, "Pb": 22.3, "As": 15.9, "O": 15.1}}, "structure": {"cell": {"a": 10.545, "b": 5.602, "c": 7.822, "beta": 129.24}, "sites": [["Ca", "2a", 0, 0, 0], ["Pb", "4i", 0.3997, 0, 0.5924], ["As", "4i", 0.2646, 0, 0.8667], ["O", "4i", 0.0646, 0, 0.7612], ["O", "8j", 0.2124, 0.2662, 0.2707]], "relaxed_in": "r²SCAN", "starting_structure": "a calculated one from the Alexandria database"}, "ground_state": {"method": "r²SCAN", "program": "our DFT code", "energy_above_hull_meV_per_atom": 30, "magnetic_order": "none"}, "run_times": {"this_property": ["Our DFT code, r²SCAN single point with Bader charges (11 atoms, 245 k-points): 30 s on 4 vCPUs (Intel Xeon)."]}}